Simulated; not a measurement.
{"formula": "KLi2AsBr6", "space_group": "R-3", "property": "orbital make-up of the electronic states", "method": {"name": "r²SCAN+rVV10, with Löwdin's projections of the states", "program": "our DFT code", "known_error": "In our tests on 61 crystals, our DFT code and VASP agreed within 0.05 eV on a centre and 1 point on a share nine times in ten, but another choice of orbitals often changes a share by 10 to 60% of itself, and typically moves a centre by 0.1 eV, or by 0.3 for an early metal's d and 0.7 for a metal's p."}, "notes": ["Our DFT code projects the states on free atoms' orbitals, made orthogonal by Löwdin's method, and our own script averages over energy, so counts and shares are approximate.", "A shell's centre is the mean energy of the middle 80% of its filled states, over all its element's atoms, and its marks are the means around their 10% and 90% points. Its count includes its share of the bonds, so a formally empty shell has one too.", "Energies are from the valence-band top, and states are counted down to −17 eV. A shell may have gaps between its marks, so its centre is a mean and needn't be a level. Weight in a distant band can pull a mark far out, and the centre too.", "The shares of the highest filled and the lowest empty state are means over any states that are degenerate with them. Those within 0.3 eV can differ, since a flatter band nearby can outweigh that state.", "The rest of the states lies in shells that aren't named, such as most elements' outer s, or in no orbital, as between the atoms. Most metals' empty p shells aren't projected on, so their neighbours' counts and shares take in part of that weight.", "These states are calculated without spin–orbit coupling, which would split Br 4p.", "The remaining notes are on the crystal's structure and ground state.", "The gap of a halide in r²SCAN+rVV10 is typically 25 to 35% too narrow, by our tests."], "values": {"filled_shells": {"K 3p": {"electrons_per_atom": 6.0, "centre_eV": -12.41, "lower_mark_eV": -12.5, "upper_mark_eV": -12.4}, "As 4s": {"electrons_per_atom": 2.0, "centre_eV": -9.19, "lower_mark_eV": -14.0, "upper_mark_eV": -0.2}, "As 4p": {"electrons_per_atom": 2.4, "centre_eV": null, "lower_mark_eV": null, "upper_mark_eV": -3.1}, "Br 4p": {"electrons_per_atom": 5.5, "centre_eV": -1.59, "lower_mark_eV": -3.5, "upper_mark_eV": -0.6}}, "shares_within_0.3_eV_of_the_valence_band_top_percent": {"Br 4p": 83, "As 4s": 16, "the rest": 1}, "shares_within_0.3_eV_of_the_conduction_band_bottom_percent": {"As 4p": 55, "Br 4p": 34, "the rest": 11}, "shares_of_the_highest_filled_state_percent": {"Br 4p": 84, "As 4s": 15, "the rest": 1}, "shares_of_the_lowest_empty_state_percent": {"As 4p": 54, "Br 4p": 28, "the rest": 18}}, "structure": {"cell": {"a": 6.704, "c": 22.971}, "sites": [["K", "3a", 0, 0, 0], ["Li", "6c", 0, 0, 0.1691], ["As", "3b", 0, 0, 0.5], ["Br", "18f", 0.0052, 0.3278, 0.4341]], "relaxed_in": "r²SCAN+rVV10", "starting_structure": "a calculated one from the Alexandria database"}, "ground_state": {"method": "r²SCAN+rVV10", "program": "our DFT code", "energy_above_hull_meV_per_atom": 33, "magnetic_order": "none"}, "notes_on_the_results": {"notes": ["Part of As 4p lies far down, among the s bands, which pull its lower mark down to −11.7 eV, and can pull its centre too, which comes out at −4.30 eV, so neither is given as a value.", "The highest energy at which K 3p holds most of the states is −12.35 eV, and the next band begins 2.50 eV above that."]}, "run_times": {"this_property": ["Our DFT code, r²SCAN+rVV10 single point with density of states (10 atoms, 5×5×5 k-mesh, 10×10×10 k-mesh for the density of states): 21 s on 16 vCPUs (Intel Xeon)."]}}